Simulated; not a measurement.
{"series": "Responses to fields and strains: HfO2 with n Ba on cation sites and n anion vacancies, in a cell of 32 formula units, as a (111) film at -2% strain", "what_changes": "the number n", "about": "These values are gathered from the members' own records, and the series may have further members that aren't given here. A pair of members is compared in the methods that have both. The methods disagree on it if two put it in opposite orders, each by more than any stated margin, and it's otherwise too close to tell if one is within that margin. Signs are counted likewise. A percentage is null where the mean size is within the margin. Agreement between methods doesn't show that they're right.", "quantities": [{"quantity": "the polar phase's static permittivity normal to the film", "methods_and_checks": ["DFT, for one domain at 0 K, from structures that the learned potential PET-MAD proposed. Each functional has its own relaxations. Against measurements, the static permittivity of stress-free cells in r²SCAN+rVV10 had errors of −31 to +145% (8 values) in HfO2 and its alloys and −11 to +27% (6 values) in ZrO2 and its alloys."], "members": [{"member": "n = 0 (Hf32O64)", "r²SCAN+rVV10": 21.3, "r²SCAN": 21.9, "PBEsol": 22.6, "LDA": 21.4}, {"member": "n = 1 (Hf31BaO63)", "r²SCAN+rVV10": 21.8, "r²SCAN": 22.6, "PBEsol": 23.2, "LDA": 21.9}, {"member": "n = 2 (Hf30Ba2O62)", "r²SCAN+rVV10": 23.3, "r²SCAN": 25.2, "PBEsol": 27.2, "LDA": 22.9}], "agreement": {"margin": 0.2, "all methods": {"on_each_member's_sign": {"agree": 3, "disagree": 0}, "on_each_pair's_order": {"agree": 3, "disagree": 0}}, "r²SCAN against r²SCAN+rVV10": {"on_each_member's_sign": {"agree": 3, "disagree": 0}, "on_each_pair's_order": {"agree": 3, "disagree": 0}, "mean_difference": 1.1, "mean_absolute_difference_as_percent_of_the_mean_size": 5.0, "mean_absolute_difference_in_changes_between_members_as_percent_of_their_mean_size": 65.0}, "PBEsol against r²SCAN+rVV10": {"on_each_member's_sign": {"agree": 3, "disagree": 0}, "on_each_pair's_order": {"agree": 3, "disagree": 0}, "mean_difference": 2.2, "mean_absolute_difference_as_percent_of_the_mean_size": 9.9, "mean_absolute_difference_in_changes_between_members_as_percent_of_their_mean_size": 130.0}, "LDA against r²SCAN+rVV10": {"on_each_member's_sign": {"agree": 3, "disagree": 0}, "on_each_pair's_order": {"agree": 3, "disagree": 0}, "mean_difference": -0.0667, "mean_absolute_difference_as_percent_of_the_mean_size": 0.9, "mean_absolute_difference_in_changes_between_members_as_percent_of_their_mean_size": 25.0}}}, {"quantity": "the polar phase's e33, in C/m²", "methods_and_checks": ["DFT, for one domain at 0 K, from structures that the learned potential PET-MAD proposed. Each functional has its own relaxations. Signs are for an axis along the polarisation, as counted from the fluorite structure. This quantity wasn't checked against measurements in HfO2 or ZrO2."], "members": [{"member": "n = 0 (Hf32O64)", "r²SCAN+rVV10": -1.75, "r²SCAN": -1.55, "PBEsol": -1.67, "LDA": -1.88}, {"member": "n = 1 (Hf31BaO63)", "r²SCAN+rVV10": -1.92, "r²SCAN": -1.66, "PBEsol": -1.84}, {"member": "n = 2 (Hf30Ba2O62)", "r²SCAN": -2.06, "PBEsol": -2.64, "LDA": -2.3}]}, {"quantity": "the polar phase's d33 with its plane clamped, in pm/V", "methods_and_checks": ["DFT, for one domain at 0 K, from structures that the learned potential PET-MAD proposed. Each functional has its own relaxations. Signs are for an axis along the polarisation, as counted from the fluorite structure. This quantity wasn't checked against measurements in HfO2 or ZrO2."], "members": [{"member": "n = 0 (Hf32O64)", "r²SCAN+rVV10": -2.49, "r²SCAN": -2.71, "PBEsol": -2.52, "LDA": -2.19}, {"member": "n = 1 (Hf31BaO63)", "r²SCAN+rVV10": -3.17, "r²SCAN": -3.56, "PBEsol": -3.33, "LDA": -2.95}, {"member": "n = 2 (Hf30Ba2O62)", "r²SCAN": -12.66, "PBEsol": -19.92, "LDA": -5.77}]}, {"quantity": "the monoclinic phase's static permittivity normal to the film, with its long axis (when stress-free) at about 55° to the film's normal, its twofold axis at about 55° to the film's normal and the normal within its acute angle", "methods_and_checks": ["DFT, for one domain at 0 K, from structures that the learned potential PET-MAD proposed. Each functional has its own relaxations. Against measurements, the static permittivity of stress-free cells in r²SCAN+rVV10 had errors of −31 to +145% (8 values) in HfO2 and its alloys and −11 to +27% (6 values) in ZrO2 and its alloys."], "members": [{"member": "n = 0 (Hf32O64)", "note": "In every method the monoclinic cell lies 29 to 33% of the way from the pure phase to the tetragonal phase, so its permittivity can be far from an undistorted one's.", "r²SCAN+rVV10": 19.1, "r²SCAN": 19.5, "PBEsol": 19.9, "LDA": 19.1}, {"member": "n = 1 (Hf31BaO63)", "note": "In every method the monoclinic cell lies 35 to 44% of the way from the pure phase to the tetragonal phase, so its permittivity can be far from an undistorted one's.", "r²SCAN+rVV10": 26.7, "r²SCAN": 27.6, "PBEsol": 30.9, "LDA": 28.9}, {"member": "n = 2 (Hf30Ba2O62)", "note": "In every method the monoclinic cell lies 33 to 38% of the way from the pure phase to the tetragonal phase, so its permittivity can be far from an undistorted one's.", "r²SCAN+rVV10": 19.9, "r²SCAN": 19.9, "PBEsol": 20.4}], "agreement": {"margin": 0.3, "all methods": {"on_each_member's_sign": {"agree": 3, "disagree": 0}, "on_each_pair's_order": {"agree": 3, "disagree": 0}}, "r²SCAN against r²SCAN+rVV10": {"on_each_member's_sign": {"agree": 3, "disagree": 0}, "on_each_pair's_order": {"agree": 3, "disagree": 0}, "mean_difference": 0.433, "mean_absolute_difference_as_percent_of_the_mean_size": 2.0, "mean_absolute_difference_in_changes_between_members_as_percent_of_their_mean_size": 11.8}, "PBEsol against r²SCAN+rVV10": {"on_each_member's_sign": {"agree": 3, "disagree": 0}, "on_each_pair's_order": {"agree": 3, "disagree": 0}, "mean_difference": 1.83, "mean_absolute_difference_as_percent_of_the_mean_size": 8.4, "mean_absolute_difference_in_changes_between_members_as_percent_of_their_mean_size": 48.7}, "LDA against r²SCAN+rVV10": {"on_each_member's_sign": {"agree": 2, "disagree": 0}, "on_each_pair's_order": {"agree": 1, "disagree": 0}, "mean_difference": 1.1, "mean_absolute_difference_as_percent_of_the_mean_size": 4.8, "mean_absolute_difference_in_changes_between_members_as_percent_of_their_mean_size": 28.9}}}]}